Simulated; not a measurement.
{"formula": "K2AuU2Se6", "space_group": "C2/m", "property": "magnetic ordering temperature, exchange couplings and magnons", "method": {"name": "r²SCAN+rVV10 fit to collinear orders' energies, with a classical Monte Carlo", "program": "The DFT code and UppASD 6.0.2", "known_error": "Our tests had too few crystals with such spins to give its error."}, "notes": ["These values belong to the calculated collinear order, which may well not be the real one, and another order would have others.", "The couplings are from the energies of collinear orders, with the relaxed crystal held. 16 runs were made, in cells of up to 22 atoms. The k-meshes have 30 to 60 points.", "The Curie–Weiss temperature is much rougher than an ordering temperature, and can have the wrong sign where couplings compete.", "With the same couplings, quantum spins S would have mean-field and Curie–Weiss temperatures (S + 1)/S times as large as these classical ones.", "The remaining notes are on the crystal's structure and ground state.", "A partly filled 5f shell has several states in r²SCAN, and a calculation can end in one that is up to 0.1 eV per atom above the lowest, with another gap and another ranking of the magnetic orders.", "The ground state's moments on uranium are the spins alone, without the orbital moments that spin–orbit coupling brings. The real moments on uranium, and their order, may be quite different, or they may vanish.", "r²SCAN puts the filled 5f levels of uranium too high and the empty ones too low, so the real gap may be much wider than r²SCAN's.", "r²SCAN+rVV10 can choose the wrong magnetic order, or give one to a crystal that really has none."], "caution": "Some of these results are doubtful; see the notes after them.", "structure": {"cell": {"a": 6.777, "b": 13.271, "c": 7.946, "beta": 104.59}, "sites": [["K", "4g", 0, 0.1463, 0], ["Au", "2c", 0, 0, 0.5], ["U", "4h", 0, 0.3382, 0.5], ["Se", "4i", 0.2557, 0, 0.3183], ["Se", "8j", 0.2485, 0.1938, 0.7135]], "relaxed_in": "r²SCAN+rVV10", "starting_structure": "a calculated one from the Alexandria database"}, "values": {"neel_temperature_K": null}, "ground_state": {"method": "r²SCAN+rVV10", "program": "dft", "energy_above_hull_meV_per_atom": 97, "magnetic_order": "antiferromagnetic"}, "notes_on_the_results": {"notes": ["Those differ slightly, which adds to the error of any difference between the runs, and can by itself fail a check.", "Because of the f moments of U, none of the figures below is given as a value.", "They are fitted to E = −Σ J e·e over pairs of unit vectors, so a positive J favours parallel spins. There are 7 couplings, out to 8.2 Å, which take in those of longer bonds. Of the couplings, 2 are too small to tell from none, and taken as none. The fit misses the energies by 0.66 meV per spin, where those energies span 150 meV per spin. The spins are U 1.5 μB, by the orders' net moments. Spin–orbit coupling is left out, and the functional describes the f moments of U badly, so what follows may be far from the truth. One of the orders lies 130 meV per spin below the calculated order.", "The chief couplings in meV, each with the first atom's number of such neighbours and how their spins lie: U–U −8.1 (2 at 4.12 Å, half opposed), +9.0 (1 at 4.29 Å, parallel), +35.8 (2 at 6.78 Å, opposed), −29.9 (4 at 7.45 Å, half opposed), −2.5 (2 at 8.02 Å, opposed).", "All of one atom's couplings add up to: U −57.5 meV. In such a sum each counts as positive where it favours this order. In the model, parallel spins lie 1.3 meV per spin above this order, with the structure held.", "Cooled in UppASD, the model ends in a spiral or canted state, 130 meV per spin below this order. In that state the U–U pairs at 6.78 Å that are opposed in this order have a mean cosine of +1.00, and the U–U pairs at 7.45 Å that are parallel in this order have a mean cosine of −1.00.", "In a classical Monte Carlo (UppASD) the cooled state orders at 480 K, against 817 K in mean field. That state isn't the collinear order that was calculated. In one direction its order has next to no stiffness, since its layers or chains are hardly coupled or since couplings cancel, and a lone layer or chain of such spins never quite orders. So the Monte Carlo's figure is only an estimate: the temperature at which the order spreads across the finite sample that was simulated, or across one of its layers. Whether and where the real crystal orders would depend on its anisotropy and on quantum fluctuations, which are left out. The Curie–Weiss temperature is −233 K for these classical spins.", "The remaining notes are on the crystal's structure and ground state.", "The ground state's band edges weren't searched for again with spin–orbit coupling, so its gap with that may be too wide."]}, "run_times": {"this_property": ["r²SCAN+rVV10 single point, 13 runs (spin-polarised): from 19 s (11 atoms, 60 k-points) to 2.0 min (22 atoms, 30 k-points) on 16 vCPUs (Intel Xeon), summing to 12 min.", "r²SCAN+rVV10 single point, 3 runs (22 atoms, spin-polarised): from 66 s (30 k-points) to 99 s (40 k-points) on 16 vCPUs (Intel Xeon), summing to 3.9 min.", "UppASD, classical Heisenberg Monte Carlo temperature scan with the model's ground state (4 spins and 22 couplings per cell, supercells of some thousands of spins): 49 s on 16 vCPUs (Intel Xeon).", "Together these used 4.5 vCPU-hours."]}}